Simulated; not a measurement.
{"formula": "KNpH2Br8", "space_group": "P-1", "property": "magnetic ordering temperature, exchange couplings and magnons", "method": {"name": "r²SCAN+rVV10 fit to collinear orders' energies, with a classical Monte Carlo", "program": "The DFT code and UppASD 6.0.2", "known_error": "Our tests had too few crystals with such spins to give its error."}, "notes": ["These values belong to the calculated collinear order, which may well not be the real one, and another order would have others.", "The couplings are from the energies of collinear orders, with the relaxed crystal held. 14 runs were made, in cells of up to 24 atoms. The k-meshes have 30 to 32 points. The order's distortion, which is averaged out of the structure, is left out of these runs too. It lowers the calculated order, so the model can understate that order's stability and its ordering temperature.", "The Curie–Weiss temperature is much rougher than an ordering temperature, and can have the wrong sign where couplings compete.", "With the same couplings, quantum spins S would have mean-field and Curie–Weiss temperatures (S + 1)/S times as large as these classical ones.", "The remaining notes are on the crystal's structure and ground state.", "A partly filled 5f shell has several states in r²SCAN, and a calculation can end in one that is up to 0.1 eV per atom above the lowest, with another gap and another ranking of the magnetic orders.", "The ground state's moments on neptunium are the spins alone, without the orbital moments that spin–orbit coupling brings. The real moments on neptunium, and their order, may be quite different, or they may vanish.", "r²SCAN puts the filled 5f levels of neptunium too high and the empty ones too low, so the real gap may be much wider than r²SCAN's, as it was by 1.5 to 2 eV in our tests of three dioxides.", "With spin–orbit coupling a gap in r²SCAN+rVV10 is usually too narrow, so it needn't be nearer the real one than the gap without.", "r²SCAN+rVV10 can choose the wrong magnetic order, or give one to a crystal that really has none."], "caution": "Some of these results are doubtful; see the notes after them.", "values": {"curie_temperature_K": null}, "structure": {"cell": {"a": 6.666, "b": 7.026, "c": 9.163, "alpha": 113.66, "beta": 94.06, "gamma": 102.55}, "sites": [["K", "1a", 0, 0, 0], ["Np", "1b", 0, 0, 0.5], ["H", "2i", 0.4594, 0.536, 0.8018], ["Br", "2i", 0.0624, 0.7158, 0.2166], ["Br", "2i", 0.1442, 0.787, 0.651], ["Br", "2i", 0.3849, 0.2535, 0.5463], ["Br", "2i", 0.5077, 0.7322, 0.9509]], "relaxed_in": "r²SCAN+rVV10", "starting_structure": "a calculated one from the Alexandria database"}, "ground_state": {"method": "r²SCAN+rVV10", "program": "dft", "energy_above_hull_meV_per_atom": 41, "magnetic_order": "ferrimagnetic"}, "notes_on_the_results": {"notes": ["Because of the f moments of Np, none of the figures below is given as a value.", "They are fitted to E = −Σ J e·e over pairs of unit vectors, so a positive J favours parallel spins. There are 5 couplings, out to 9.2 Å, which take in those of longer bonds. Of the couplings, 3 are too small to tell from none, and taken as none. The fit misses the energies by 0.03 meV per spin, where those energies span 0.81 meV per spin. So large a misfit could hide weak couplings that matter, so the results are rough. The spins are Np 2.0 μB, by the orders' net moments. Spin–orbit coupling is left out, and the functional describes the f moments of Np badly, so what follows may be far from the truth. One of the orders lies 0.81 meV per spin below the calculated order.", "The chief couplings in meV, each with the first atom's number of such neighbours: Np–Np −0.04 (2 at 6.67 Å), −0.35 (2 at 9.04 Å).", "All of one atom's couplings add up to: Np −0.78 meV.", "Cooled in UppASD, the model ends in a spiral or canted state, 0.78 meV per spin below this order. In that state the Np–Np pairs at 6.67 Å that are parallel in this order have a mean cosine of −1.00, and the Np–Np pairs at 9.04 Å that are parallel in this order have a mean cosine of −1.00.", "In a classical Monte Carlo (UppASD) the cooled state orders at 0.85 K, against 3.0 K in mean field. That state isn't the collinear order that was calculated. In one direction its order has next to no stiffness, since its layers or chains are hardly coupled or since couplings cancel, and a lone layer or chain of such spins never quite orders. So the Monte Carlo's figure is only an estimate: the temperature at which the order spreads across the finite sample that was simulated, or across one of its layers. Whether and where the real crystal orders would depend on its anisotropy and on quantum fluctuations, which are left out. The Curie–Weiss temperature is −3.0 K for these classical spins.", "The remaining notes are on the crystal's structure and ground state.", "Its opposed Np moments are equal, as in an antiferromagnet, and it counts as ferrimagnetic only because the cell that was calculated lacks the symmetry that relates their sites in the structure that is given.", "In its magnetic order, a distortion shifts atoms by up to 0.02 Å, which is averaged out in the structure that is given."]}, "run_times": {"this_property": ["r²SCAN+rVV10 single point, 14 runs (24 atoms, spin-polarised): from 41 s to 2.8 min (both of those: 30 k-points) on 16 vCPUs, summing to 24 min.", "UppASD, classical Heisenberg Monte Carlo temperature scan with the model's ground state (2 spins and 4 couplings per cell, supercells of some thousands of spins): 50 s on 16 vCPUs (AMD EPYC).", "Together these used 6.5 vCPU-hours."]}}